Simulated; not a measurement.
{"formula": "PbS", "space_group": "Pm-3m", "property": "lattice thermal conductivity", "of": {"temperature_K": 300}, "method": {"name": "harmonic phonons by finite displacements in r²SCAN", "program": "Our DFT code for the forces and phonopy 4.13 for the interpolation, with our own scripts for the force constants and sums", "known_error": "In our tests of r²SCAN, 11 of 136 crystals with a measured structure had an imaginary mode, and in 7 crystals whose lowest mode was at 20i to 73i cm⁻¹, VASP's lay within 9 cm⁻¹ of it."}, "notes": ["The electrons are smeared by 0.15 eV, which weakens any anomaly that comes from the Fermi surface.", "In a metal an imaginary mode can depend on the functional: in our test on a compound without moments, one of about 70i cm⁻¹ in r²SCAN was a real 75 in PBEsol.", "The k-points can move a metal's low modes far: in our tests a denser mesh raised one by half in one metal, and made a large imaginary one real in another.", "The vibrations are calculated without spin–orbit coupling, which can shift them with such heavy atoms."], "caution": "Some of these results are doubtful; see the notes after them.", "values": {"conductivity_W_per_m_K": null}, "structure": {"cell": {"a": 3.637}, "sites": [["Pb", "1a", 0, 0, 0], ["S", "1b", 0.5, 0.5, 0.5]], "relaxed_in": "r²SCAN", "starting_structure": "a calculated one from the Materials Project"}, "ground_state": {"method": "r²SCAN", "program": "our DFT code", "energy_above_hull_meV_per_atom": 265, "magnetic_order": "none"}, "notes_on_the_results": {"notes": ["No conductivity was calculated, since the Boltzmann equation needs every phonon to be real.", "The imaginary modes weren't calculated again with more k-points, although too few can make one where the bands are steep.", "There are imaginary modes at 8 of the 10 wavevectors that were calculated. The lowest calculated mode is 151i cm⁻¹ at M. It has 100% of its kinetic energy on S. S moves furthest. So the crystal, as calculated, would distort at 0 K, unless zero-point motion prevents it. Heat can make such a structure stable, which harmonic phonons can't show.", "The remaining notes are on the crystal's structure and ground state.", "The crystal lies 265 meV per atom above another structure of this formula, a measured one (COD 9013402) in space group Fm-3m.", "Spin–orbit coupling takes the ground state's density of states at the Fermi level from 0.18 to 0.35 per eV per atom."]}, "run_times": {"this_property": ["Our DFT code, r²SCAN single point (2 atoms, 6,912 k-points): 10 s on 4 vCPUs (AMD EPYC).", "Our DFT code, r²SCAN single point, 11 runs: from 22 s (2 atoms, 6,912 k-points) to 64 s (8 atoms, 1,728 k-points) on 16 vCPUs (AMD EPYC), summing to 7.9 min.", "phonopy, phonon spectrum and thermal properties from given force constants (2 atoms): 1 s on 4 vCPUs (AMD EPYC).", "phonopy, phonon density of states from given force constants (2 atoms): 1 s on 4 vCPUs (AMD EPYC).", "Together these used 2.1 vCPU-hours."]}}